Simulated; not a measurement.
{"formula": "YMn2O5", "space_group": "Pbam", "property": "dielectric response", "method": {"name": "r²SCAN+U (U = 1.7 eV on Mn) finite displacements for the vibrations and the Born charges, by forces and Berry phases, and HSE06 perturbation theory for the electronic permittivity, at 0 K, in its magnetic order and averaged over that order's domains", "program": "dft", "known_error": "In our tests of this method on magnetic insulators in which HSE06 gave a value, most of them with a U, the electronic permittivity was typically 5% from the measured one (12 crystals, whose mean errors reached 10%), and the static one typically 7% (15, many measured at room temperature, whose mean errors reached 21%)."}, "notes": ["Perturbation theory here doesn't take r²SCAN with spin, so the electronic permittivity is HSE06's, on the same structure.", "The indices and the reflectance, at normal incidence, hold well below the gap and above the vibrations, and the polarisability is by Clausius and Mossotti's relation. A single permittivity is a mean over directions, and the single index and the reflectance follow from the mean electronic permittivity. The principal indices are listed lowest first, and the birefringence is their spread.", "Tensors have x along a and y in the plane of a and b, and a Born tensor is that of the atom at its site's listed position, with a row for each direction of the field. An element's sites are numbered in the structure's order.", "The listed frequencies are harmonic, at Γ and transverse, with each degenerate set given once. Stability away from Γ wasn't calculated.", "The remaining notes are on the crystal's structure and ground state.", "In our tests on oxides, the gap in r²SCAN with a U missed measured ones by 0.5 eV on average, and was about as often too wide as too narrow.", "r²SCAN+U can choose the wrong magnetic order, or give one to a crystal that really has none."], "values": {"static_permittivity": 13.5, "electronic_permittivity": 5.26, "ionic_permittivity": 8.24, "refractive_index": 2.29, "principal_refractive_indices": [2.103, 2.358, 2.407], "birefringence": 0.304, "reflectance_below_the_gap": 0.154, "electronic_polarisability_Å3_per_formula_unit": 12.3, "static_permittivity_tensor": [[11.7, 0, 0], [0, 13.3, 0], [0, 0, 15.5]], "electronic_permittivity_tensor": [[4.42, 0, 0], [0, 5.56, 0], [0, 0, 5.8]], "born_charges_e": [{"site": "Y", "mean": 4.0, "tensor": [[4.19, 0.57, 0], [0.2, 3.81, 0], [0, 0, 4.01]]}, {"site": "Mn1", "mean": 3.99, "tensor": [[2.33, -0.48, 0], [-0.62, 4.02, 0], [0, 0, 5.6]]}, {"site": "Mn2", "mean": 3.14, "tensor": [[2.34, 0.16, 0], [0.39, 3.99, 0], [0, 0, 3.1]]}, {"site": "O1", "mean": -2.32, "tensor": [[-1.58, -0.14, 0], [-0.15, -2.79, 0], [0, 0, -2.59]]}, {"site": "O2", "mean": -2.4, "tensor": [[-1.81, -0.19, 0], [-0.08, -2.05, 0], [0, 0, -3.33]]}, {"site": "O3", "mean": -2.03, "tensor": [[-2.02, -0.57, 0], [-0.64, -1.19, 0], [0, 0, -2.89]]}, {"site": "O4", "mean": -2.19, "tensor": [[-1.73, 0.36, 0.11], [0.38, -2.9, 0.58], [0.27, 0.47, -1.95]]}], "infrared_active_frequencies_cm-1": [110, 126, 169, 172, 184, 189, 194, 219, 229, 259, 260, 286, 305, 326, 333, 360, 370, 397, 422, 447, 459, 464, 487, 493, 504, 510, 532, 547, 564, 572, 615, 628, 635, 643, 680, 702], "permittivity_that_each_adds": [0.03, 0.04, 0.34, 0.54, 0.03, 0.25, 0.39, 0.11, 0.04, 0.06, 0.53, 0.54, 0.0, 0.12, 0.02, 0.49, 0.05, 0.08, 0.04, 1.7, 0.22, 0.6, 0.02, 0.78, 0.07, 0.01, 0.3, 0.26, 0.02, 0.09, 0.23, 0.0, 0.1, 0.08, 0.0, 0.01], "other_optical_frequencies_cm-1": [137, 137, 141, 145, 153, 181, 187, 201, 209, 222, 226, 233, 235, 245, 250, 256, 257, 280, 298, 303, 308, 310, 330, 340, 350, 354, 354, 384, 438, 440, 441, 449, 458, 458, 468, 470, 477, 491, 493, 501, 519, 522, 530, 541, 546, 558, 563, 568, 584, 592, 603, 631, 639, 641, 688, 701, 704], "highest_polar_longitudinal_frequency_cm-1": 738}, "structure": {"cell": {"a": 7.266, "b": 8.49, "c": 5.686}, "sites": [["Y", "4g", 0.1379, 0.3288, 0], ["Mn", "4e", 0, 0, 0.2548], ["Mn", "4h", 0.0873, 0.6507, 0.5], ["O", "4f", 0, 0.5, 0.2713], ["O", "4g", 0.1624, 0.056, 0], ["O", "4h", 0.1512, 0.0675, 0.5], ["O", "8i", 0.1053, 0.794, 0.2428]], "relaxed_in": "r²SCAN+U (U = 1.7 eV on Mn)", "starting_structure": "a calculated one from the Materials Project"}, "ground_state": {"method": "r²SCAN+U", "program": "dft", "energy_above_hull_meV_per_atom": 0, "magnetic_order": "antiferromagnetic"}, "notes_on_the_results": {"notes": ["Of the 8.24 that the ions add to the mean permittivity, 1.70 comes from the vibration at 447 cm⁻¹ (kinetic energy 77% O and 23% Mn) and 0.78 from that at 493 cm⁻¹ (81% O and 18% Mn). The lowest vibration that adds 0.1 or more is at 169 cm⁻¹ (47% Mn, 33% Y and 21% O), and adds 0.34. The polar vibrations' mean frequency, weighted by what each adds and taken over inverse squares, is 297 cm⁻¹. That leaves out those under 169 cm⁻¹, which together add only 0.07.", "The lowest optical vibration's kinetic energy is 35% O, 35% Mn and 29% Y, and the highest one's 94% O.", "The structure's symmetry forbids piezoelectricity.", "For comparison, the crystal was relaxed again and calculated wholly in PBEsol, with a U of 3.9 eV on Mn. Its volume there is 0.7% smaller. That gives a mean electronic permittivity of 6.30 and a static one of 14.2, with the lowest vibration at 106 cm⁻¹. That relaxation, and any run in PBEsol with phonons or Berry phases, count in this record's times, but not in its values."]}, "run_times": {"this_property": ["r²SCAN+U finite-difference Γ-point phonons with their ground state (64 atoms, 24 k-points, spin-polarised): 4.7 h on 16 vCPUs (AMD EPYC).", "r²SCAN+U single point with Berry-phase polarisation, 57 runs (64 atoms, 40 k-points, spin-polarised): 11 to 29 min each on 16 vCPUs, summing to 15 h.", "HSE06 single point (64 atoms, 8 k-points, spin-polarised): 36 min on 16 vCPUs (AMD EPYC).", "HSE06 DFPT permittivity and Born charges with their ground state (64 atoms, 8 k-points, spin-polarised): 91 min on 32 vCPUs (AMD EPYC).", "PBEsol+U single point, 2 runs (64 atoms, 12 k-points, spin-polarised): 56 to 90 s each on 4 vCPUs (AMD EPYC).", "PBEsol+U single point (64 atoms, 64 k-points, spin-polarised): 52 s on 16 vCPUs (AMD EPYC).", "PBEsol+U search for the lowest filling of the orbitals (64 atoms, 6 k-points, spin-polarised, light settings): 97 s on 4 vCPUs (AMD EPYC).", "PBEsol+U relaxation (64 atoms, 12 k-points, spin-polarised, 6 steps): 61 s on 16 vCPUs (AMD EPYC).", "PBEsol+U single point with band energies, 2 runs (64 atoms, 64 k-points, spin-polarised): 1.9 min (bands at 23 k-points) and 2.6 min (bands at 33 k-points) on 16 vCPUs (AMD EPYC).", "PBEsol+U DFPT Γ-point phonons, permittivity and Born charges with their ground state (64 atoms, 24 k-points, 96-point k-mesh for the field's response in a reduced basis, spin-polarised): 6.1 h on 32 vCPUs (AMD EPYC).", "Together these used 576 vCPU-hours."]}}